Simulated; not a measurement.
{"material": "amorphous SiO₂/largely crystalline HfO₂ with an oxide layer of 50% Sn and 50% Ti, at 10.9×10¹⁴ cations/cm²", "family": "thinner and thicker dipole layers between amorphous silica and largely crystalline hafnia", "design": {"dopant": "Ti", "codopant": "Sn", "share": 50, "cations": 12}, "added_cations_1e14_per_cm2": {"Sn": 5.44, "Ti": 5.44}, "method": "Learned potentials made this structure. NEP89 quenched the two films, and PET-MAD relaxed them, and then, with every mass set to 25 u, melted the middle of the stack at 5000 K, held it at 3200 K for 4.5 ps, cooled it to 1400 K in 9 ps and then to 100 K, and relaxed it. r²SCAN at 500 eV (PAW, Γ point, dipole correction) then relaxed it for up to 12 steps, towards 0.12 eV/Å. Atoms tagged 0 stayed where the potentials put them, and those tagged 2 moved as one body. The undoped stacks' and crystalline oxides' values were calculated beforehand in the DFT code, with the same PAW files. A threshold shift is the vacuum step of a blank, which is the same stack with a layer of HfO₂, less this stack's. The blank's layer has as many cations as this one. What HSE06 adds to the blank is taken from a blank with eight. No cell was tested for whether bonds still join the silica to the hafnia.", "check_against_measurements": "At this dose the method failed its check. With La, Al and Y, mean shifts from the blank were 0.37 V off, where predicting no shift gives 0.29, though the three came out in the measured order. From the stack with no layer, which wasn't the check's zero, they were 0.20 V off. The measured values were interpolated or scaled from other doses, and the other elements and quantities are unchecked at this one. No measured shift was compared for Sn. Measured with Ti alone, in other stacks: about +0.25 V for 1 nm of its oxide (Maeng et al., Applied Physics Letters 96, 082905, 2010).", "limits": "There is no silicon channel, gate metal or fixed charge, and the layer was put at the interface by hand. The potentials have no explicit long-range electrostatics. PET-MAD's energies favour large dipoles more than r²SCAN's do, so it probably exaggerates differences between layers. The slab's free faces can set its gap. The melt's height is fixed by an assumed volume for each oxide, which the added thickness mostly repeats.", "note": "This is one small glass. Its step scatters from glass to glass by 0.6 to 1.2 V, depending on the layer, so only the mean of many is a prediction. A state's shares are as the DFT code divides it among the atoms, and another division would give other shares.", "zero_of_the_shifts": "The blank only adds HfO₂ to HfO₂, which should shift nothing, yet its vacuum step lies 0.41 ± 0.05 V from that of the stack with no layer, for an unknown cause. So the zero of these shifts is unsure by about that much, and those from the blank were mostly more negative than the measured ones. This layer's mean shift is negative from the blank and positive from the stack with no layer, so the calculation doesn't show which way it moves a threshold.", "threshold_shift_of_all_cells_V": {"mean": -0.137, "standard_error": 0.065, "cells": 120, "mean_from_the_stack_with_no_layer": 0.294}, "r2SCAN": {"vacuum_step_hafnia_less_silica_eV": -1.39, "slab_gap_eV": 2.876, "highest_filled_state_shares": {"O": 0.96, "Si": 0.03, "Hf": 0.0, "Ti": 0.0, "Sn": 0.01}, "lowest_empty_state_shares": {"O": 0.22, "Si": 0.0, "Hf": 0.04, "Ti": 0.72, "Sn": 0.01}, "threshold_shift_V": -0.449, "largest_force_left_eV_per_angstrom": 0.102, "dopants": {"Sn": {"effective_coordination_number": 4.74, "oxygen_bond_angstrom": 2.017, "share_of_its_oxygens_on_Si": 0.52, "share_of_its_oxygens_on_Hf": 0.16}, "Ti": {"effective_coordination_number": 4.44, "oxygen_bond_angstrom": 1.869, "share_of_its_oxygens_on_Si": 0.17, "share_of_its_oxygens_on_Hf": 0.54}}, "Si_O_Si_bridges": 41, "oxygens_on_one_Si": 15, "O_O_bonds": 0}, "structure_from_the_learned_potentials": {"cell_angstrom": [10.5, 10.5, 30.0], "elements": "O O O O O Si Si O O O O O O O Si O O Si O O O Si Si Si Si O O Si O O O Si O Si O O O O O O O Si O O O Si O Si O O Si Si O O Si O Si O O Si Si O O O Si O Si O O Si O Si O O O O Hf Hf O Hf Hf O O O O O O O O Hf O O Hf Hf O Hf O Hf Hf O O O Hf O Hf Hf O Hf O Hf O O O O Hf O Hf Hf O Hf O Hf O Hf O O O O O O O O O O O O O O O Hf Hf Hf O O O Ti O O O O O O Sn O Ti O Ti O O O O O O O O Sn O O O Ti Ti O Sn O Sn Sn O Sn O Ti", "tags": "000100001100000111100001011101001111100100100110101111101101001110011110211212212211111222212122211111211222112122121222111211122212112221212112111111111111111111111111111111111111", "positions_angstrom": [[8.595, 2.858, 5.0], [7.49, 2.323, 7.31], [4.572, 2.184, 7.595], [0.014, 1.886, 11.41], [8.938, 7.068, 8.252], [7.246, 3.088, 5.901], [4.482, 1.883, 6.006], [7.182, 4.684, 6.184], [6.99, 5.433, 16.016], [5.096, 10.415, 8.98], [0.291, 10.341, 7.665], [3.583, 8.041, 5.548], [9.866, 8.601, 5.958], [5.073, 6.066, 6.112], [10.054, 2.414, 5.602], [8.193, 5.76, 10.366], [3.228, 3.489, 12.029], [4.968, 1.527, 9.005], [3.786, 1.966, 10.003], [5.875, 2.416, 5.321], [7.478, 7.368, 6.15], [3.532, 6.531, 6.152], [8.811, 2.454, 8.232], [5.208, 6.287, 9.37], [6.568, 6.095, 6.687], [8.925, 3.65, 9.26], [3.044, 9.452, 10.393], [2.834, 9.768, 11.974], [2.935, 6.519, 7.673], [5.632, 5.99, 10.908], [10.207, 0.818, 5.264], [3.209, 9.513, 6.136], [7.498, 3.504, 11.508], [0.229, 9.03, 13.541], [9.744, 10.288, 12.67], [2.671, 6.491, 12.312], [8.906, 1.131, 9.104], [2.65, 5.409, 5.339], [6.499, 6.269, 8.308], [6.361, 2.074, 9.643], [4.184, 0.282, 5.76], [2.167, 3.931, 5.88], [1.43, 5.246, 9.866], [8.343, 9.506, 7.777], [10.048, 2.59, 7.212], [8.923, 7.124, 9.957], [1.494, 2.088, 14.25], [9.527, 10.202, 8.674], [5.078, 5.036, 13.642], [0.786, 3.398, 5.176], [3.858, 2.062, 11.62], [9.597, 0.577, 11.259], [9.988, 9.879, 10.182], [4.731, 7.823, 9.246], [8.643, 4.294, 10.698], [2.064, 4.099, 7.514], [3.989, 9.231, 9.116], [3.88, 9.01, 12.937], [1.741, 9.798, 5.54], [6.806, 2.081, 11.201], [8.673, 8.107, 6.982], [3.147, 9.31, 7.738], [3.95, 5.176, 9.305], [7.404, 9.258, 13.34], [8.096, 8.008, 12.595], [3.262, 2.797, 5.475], [2.335, 5.307, 8.585], [10.426, 7.176, 10.524], [5.449, 1.921, 12.066], [1.751, 2.259, 15.825], [8.052, 8.148, 10.931], [0.245, 10.005, 6.074], [3.871, 2.706, 24.933], [2.227, 4.352, 19.344], [10.236, 0.951, 19.434], [1.429, 2.705, 24.994], [8.807, 0.969, 20.843], [2.578, 4.455, 24.568], [9.078, 7.954, 22.979], [0.863, 9.605, 19.677], [10.49, 6.204, 23.469], [9.119, 9.71, 24.93], [4.984, 6.301, 21.19], [7.727, 5.28, 18.851], [6.908, 7.925, 19.437], [4.974, 9.732, 21.319], [10.196, 6.115, 21.316], [9.118, 2.709, 24.932], [6.677, 2.707, 24.986], [2.577, 0.955, 24.567], [6.358, 0.957, 23.168], [2.12, 7.826, 19.306], [7.824, 4.456, 24.561], [3.626, 4.465, 20.82], [1.429, 9.703, 24.992], [10.492, 2.706, 23.463], [9.081, 0.963, 22.976], [0.985, 2.673, 19.696], [3.5, 0.894, 20.907], [7.665, 9.752, 20.997], [9.953, 4.412, 11.678], [9.771, 4.974, 16.341], [2.578, 7.954, 24.569], [2.443, 2.643, 21.127], [0.94, 6.084, 19.611], [5.24, 6.207, 23.459], [6.354, 4.457, 23.17], [7.825, 7.956, 24.561], [2.349, 9.645, 21.141], [3.654, 0.058, 17.612], [3.83, 0.957, 22.982], [5.321, 4.245, 19.54], [6.678, 6.207, 24.985], [3.871, 9.709, 24.939], [8.64, 7.943, 20.883], [3.829, 7.961, 22.982], [3.556, 7.976, 20.823], [7.827, 0.957, 24.559], [1.106, 0.956, 23.178], [10.493, 9.704, 23.463], [10.076, 7.913, 19.492], [8.824, 4.568, 20.826], [2.462, 6.169, 21.072], [5.24, 2.706, 23.46], [4.68, 6.526, 18.519], [5.7, 10.356, 17.494], [10.212, 2.708, 21.32], [1.104, 4.457, 23.182], [1.431, 6.204, 25.0], [3.874, 6.207, 24.936], [10.133, 9.743, 21.346], [6.679, 9.708, 24.987], [1.282, 6.254, 17.569], [2.267, 0.865, 19.19], [9.076, 4.463, 22.977], [3.827, 4.461, 22.979], [9.119, 6.206, 24.941], [7.647, 2.86, 20.867], [1.106, 7.951, 23.18], [6.106, 9.792, 19.559], [5.24, 9.708, 23.464], [3.122, 7.267, 17.499], [4.787, 1.224, 19.349], [6.356, 7.958, 23.17], [1.348, 9.34, 12.363], [6.176, 6.173, 19.577], [7.279, 1.02, 19.291], [1.254, 8.143, 14.523], [3.06, 1.467, 16.371], [7.345, 2.982, 17.534], [3.381, 8.939, 16.409], [7.606, 6.169, 21.137], [0.114, 3.006, 13.145], [7.388, 6.673, 13.174], [10.368, 10.47, 16.649], [7.941, 0.945, 11.541], [6.08, 2.611, 19.857], [0.46, 1.709, 16.692], [6.849, 0.966, 15.146], [8.723, 10.344, 17.297], [10.201, 4.328, 19.33], [5.142, 7.492, 14.909], [9.691, 7.816, 13.072], [10.029, 9.909, 14.9], [3.013, 0.86, 12.227], [7.208, 1.083, 17.046], [4.985, 2.61, 21.377], [9.008, 2.3, 14.009], [1.834, 3.84, 16.214], [8.109, 4.648, 17.11], [1.028, 5.365, 15.828], [1.08, 9.608, 17.616], [3.237, 7.918, 14.437], [0.773, 4.926, 13.738], [4.154, 5.215, 11.933], [0.829, 5.939, 11.757], [2.805, 6.351, 15.678], [8.264, 0.44, 13.925], [4.181, 9.054, 19.072], [6.198, 6.162, 14.46]]}, "structure_after_r2SCAN": {"cell_angstrom": [10.5, 10.5, 30.0], "elements": "O O O O O Si Si O O O O O O O Si O O Si O O O Si Si Si Si O O Si O O O Si O Si O O O O O O O Si O O O Si O Si O O Si Si O O Si O Si O O Si Si O O O Si O Si O O Si O Si O O O O Hf Hf O Hf Hf O O O O O O O O Hf O O Hf Hf O Hf O Hf Hf O O O Hf O Hf Hf O Hf O Hf O O O O Hf O Hf Hf O Hf O Hf O Hf O O O O O O O O O O O O O O O Hf Hf Hf O O O Ti O O O O O O Sn O Ti O Ti O O O O O O O O Sn O O O Ti Ti O Sn O Sn Sn O Sn O Ti", "tags": "000100001100000111100001011101001111100100100110101111101101001110011110211212212211111222212122211111211222112122121222111211122212112221212112111111111111111111111111111111111111", "positions_angstrom": [[8.595, 2.858, 5.0], [7.49, 2.323, 7.31], [4.572, 2.184, 7.595], [-0.065, 1.778, 11.388], [8.938, 7.068, 8.252], [7.246, 3.088, 5.901], [4.482, 1.883, 6.006], [7.182, 4.684, 6.184], [6.885, 4.997, 15.856], [5.14, 10.386, 8.935], [0.291, 10.341, 7.665], [3.583, 8.041, 5.548], [9.866, 8.601, 5.958], [5.073, 6.066, 6.112], [10.054, 2.414, 5.602], [8.155, 5.716, 10.344], [3.13, 3.393, 11.945], [4.967, 1.49, 8.988], [3.768, 1.858, 9.991], [5.875, 2.416, 5.321], [7.478, 7.368, 6.15], [3.532, 6.531, 6.152], [8.811, 2.454, 8.232], [5.218, 6.303, 9.366], [6.568, 6.095, 6.687], [8.906, 3.657, 9.239], [3.098, 9.436, 10.4], [2.829, 9.691, 11.985], [2.935, 6.519, 7.673], [5.594, 6.045, 10.915], [10.207, 0.818, 5.264], [3.209, 9.513, 6.136], [7.496, 3.422, 11.502], [0.217, 8.882, 13.455], [9.662, 10.131, 12.622], [2.662, 6.321, 12.36], [8.916, 1.131, 9.114], [2.65, 5.409, 5.339], [6.499, 6.269, 8.308], [6.344, 2.062, 9.635], [4.184, 0.282, 5.76], [2.167, 3.931, 5.88], [1.479, 5.215, 9.899], [8.343, 9.506, 7.777], [10.048, 2.59, 7.212], [8.91, 7.07, 9.935], [1.193, 1.79, 14.232], [9.527, 10.202, 8.674], [5.205, 4.607, 13.354], [0.786, 3.398, 5.176], [3.814, 1.969, 11.609], [9.53, 0.466, 11.241], [9.944, 9.797, 10.158], [4.735, 7.818, 9.185], [8.601, 4.254, 10.686], [2.064, 4.099, 7.514], [4.009, 9.231, 9.1], [3.821, 8.889, 12.953], [1.741, 9.798, 5.54], [6.769, 2.019, 11.196], [8.673, 8.107, 6.982], [3.147, 9.31, 7.738], [3.96, 5.162, 9.318], [7.385, 9.011, 13.359], [8.077, 7.807, 12.554], [3.262, 2.797, 5.475], [2.335, 5.307, 8.585], [10.425, 7.096, 10.472], [5.408, 1.86, 12.046], [1.591, 1.965, 15.775], [8.024, 8.071, 10.908], [0.245, 10.005, 6.074], [3.499, 2.14, 24.666], [1.889, 3.808, 19.052], [9.898, 0.344, 19.12], [1.057, 2.139, 24.727], [8.5, 0.423, 20.568], [2.206, 3.888, 24.301], [8.707, 7.388, 22.712], [0.563, 9.033, 19.468], [10.118, 5.638, 23.202], [8.747, 9.143, 24.663], [4.657, 5.701, 21.016], [7.439, 4.748, 18.677], [6.55, 7.355, 19.182], [4.652, 9.153, 21.034], [9.826, 5.565, 21.034], [8.747, 2.143, 24.665], [6.305, 2.14, 24.72], [2.205, 0.388, 24.3], [5.986, 0.391, 22.902], [1.759, 7.317, 19.166], [7.452, 3.89, 24.294], [3.267, 3.912, 20.539], [1.057, 9.137, 24.725], [10.12, 2.14, 23.196], [8.709, 0.396, 22.709], [0.66, 2.106, 19.325], [3.151, 0.334, 20.65], [7.336, 9.205, 20.701], [9.918, 4.336, 11.642], [9.646, 4.492, 16.13], [2.206, 7.387, 24.302], [2.093, 2.096, 20.812], [0.623, 5.526, 19.361], [4.868, 5.641, 23.192], [5.982, 3.891, 22.903], [7.453, 7.389, 24.294], [2.042, 9.096, 20.91], [3.41, -0.367, 17.367], [3.459, 0.391, 22.715], [5.009, 3.697, 19.274], [6.306, 5.641, 24.718], [3.499, 9.143, 24.672], [8.298, 7.387, 20.618], [3.457, 7.394, 22.716], [3.282, 7.378, 20.545], [7.456, 0.391, 24.292], [0.734, 0.389, 22.911], [10.121, 9.138, 23.196], [9.72, 7.377, 19.231], [8.493, 4.01, 20.539], [2.118, 5.592, 20.828], [4.868, 2.14, 23.194], [4.175, 6.074, 18.586], [5.463, 9.861, 17.239], [9.863, 2.134, 20.996], [0.732, 3.891, 22.915], [1.059, 5.638, 24.733], [3.502, 5.641, 24.669], [9.787, 9.19, 21.089], [6.307, 9.141, 24.72], [1.014, 5.893, 17.369], [1.955, 0.317, 18.952], [8.704, 3.896, 22.71], [3.455, 3.894, 22.712], [8.747, 5.64, 24.674], [7.298, 2.315, 20.651], [0.734, 7.384, 22.914], [5.791, 9.242, 19.286], [4.868, 9.141, 23.197], [2.818, 6.94, 17.356], [4.479, 0.677, 19.104], [5.984, 7.391, 22.904], [1.311, 9.28, 12.282], [5.876, 5.602, 19.417], [6.968, 0.502, 19.04], [1.206, 7.898, 14.349], [2.897, 1.096, 16.174], [7.315, 2.493, 17.29], [3.245, 8.541, 16.169], [7.228, 5.61, 20.921], [-0.045, 2.862, 13.11], [7.454, 6.416, 13.093], [10.204, 10.184, 16.602], [7.863, 0.827, 11.528], [5.745, 2.071, 19.653], [0.404, 1.453, 16.84], [6.634, 0.736, 14.942], [8.483, 9.898, 16.969], [9.867, 3.794, 19.032], [5.049, 7.028, 14.644], [9.695, 7.642, 12.968], [10.081, 9.757, 14.821], [3.001, 0.778, 12.267], [6.95, 0.619, 16.845], [4.625, 2.064, 21.12], [8.832, 2.146, 13.952], [1.795, 3.531, 16.106], [8.006, 4.163, 16.916], [0.909, 5.009, 15.668], [0.868, 9.086, 17.39], [3.158, 7.568, 14.26], [0.72, 4.726, 13.678], [4.13, 5.07, 11.784], [0.772, 5.88, 11.768], [2.645, 6.02, 15.539], [8.152, 0.266, 13.832], [3.818, 8.57, 18.773], [6.202, 5.766, 14.265]]}, "run_times": ["melt and quench of 2 cells with the learned potential PET-MAD, 64 runs (180 atoms): 2,502 to 6,397 s each on 4 vCPUs (AMD EPYC, Intel Xeon).", "r²SCAN relaxation, 127 runs (180 atoms): 124 to 801 s each on 16 vCPUs (AMD EPYC, Intel Xeon).", "HSE06 single point, 4 runs (180 atoms): 538 to 1,555 s each on 16 vCPUs (AMD EPYC, Intel Xeon)."]}